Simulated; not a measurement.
{"formula": "Ca3Cu6Ga2", "space_group": "Im-3m", "property": "plasma frequency and Fermi velocity", "method": {"name": "r²SCAN", "program": "The DFT code and BoltzTraP2 26.3.1", "known_error": "In our tests on 28 metals, its plasma frequencies missed the measured ones by 13% in the median and were mostly too high, most of all in the magnets Fe and FeSn, at 1.7 and 2.6 times the measured."}, "notes": ["BoltzTraP2 interpolated the bands from 946 irreducible k-points. The sums over the Fermi surface are at 300 K, without spin–orbit coupling. The plasma frequency is Drude's, unscreened. All electrons are taken to have one mean free path λ, which isn't calculated. Correlations that make electrons heavier are left out."], "structure": {"cell": {"a": 9.163}, "sites": [["Ca", "12e", 0.2894, 0, 0], ["Cu", "24h", 0, 0.3289, 0.3289], ["Ga", "8c", 0.25, 0.25, 0.25]], "relaxed_in": "r²SCAN", "starting_structure": "a calculated one from the Alexandria database"}, "values": {"plasma_frequency_eV": 3.83, "rms_fermi_velocity_1e5_m_per_s": 4.09, "resistivity_times_mean_free_path_1e-16_ohm_m2": 15.1}, "ground_state": {"method": "r²SCAN", "program": "dft", "energy_above_hull_meV_per_atom": 54, "magnetic_order": "none"}, "notes_on_the_results": {"notes": ["On their own k-mesh, these sums have 0.59 states per eV and atom at the Fermi level."]}, "run_times": {"this_property": ["r²SCAN single point with band energies, 12 runs (22 atoms, 5×5×5 k-mesh): from 8 s (bands at 16 k-points) to 96 s (bands at 320 k-points) on 16 vCPUs, summing to 13 min.", "BoltzTraP2, band interpolation and Boltzmann transport, 6 runs (22 atoms, 10 bands): from 3 s (16 irreducible k-points) to 16 s (946 irreducible k-points) on 4 vCPUs (AMD EPYC), summing to 44 s.", "Together these used 3.4 vCPU-hours."]}}